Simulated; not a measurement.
{"step": "CH3C(O)2CHCO* → CH3C(CH)(O)O* + CO*", "face": "Ir(100)", "about": "Part of a network of reactions for the thermal atomic layer deposition of Ir on itself. The slab was cut from the crystal at rev-vdW-DF2's lattice (a = 3.859 Å), and is 7.7 Å thick, with its lowest 60% of atoms held. In rev-vdW-DF2 its surface energy is 22% above that of the lowest face that was tried, (111). In rev-vdW-DF2's tests of this slab with Cl, CO and an adatom, a finer k-mesh than the energies' moved an energy of adsorption by up to 0.009 eV (0.5%), a wider cell (where the site was the same) by 0.02 eV (0.9%), and more held layers by 0.06 eV (3.3%), where the percentages are of those energies' mean size. This face is as it was cut. A real clean Ir(100) takes on a denser, nearly hexagonal top layer, which many adsorbates undo, and which wasn't calculated.", "method": "Plane-wave PAW DFT in our DFT code. rev-vdW-DF2 made the structures and vibrations, from starts that learned potentials proposed, and r²SCAN+rVV10, optB88-vdW and RPBE are single points on those structures. optB88-vdW is close kin to rev-vdW-DF2, so their agreement shows little, and RPBE has no dispersion, so it binds large fragments too weakly. A star marks what is adsorbed. Each fragment is alone in its cell on a clean face, where a film that grows is crowded and rough. Energies are electronic, with no zero-point energy unless they say so. The slab is Ir80, with its lowest 48 atoms held, in a cell of 1.19 nm² by 25 Å, with a dipole correction. Its k-mesh is 2×2 shifted for structures and 3×3 shifted for energies, which are extrapolated from a Gaussian smearing of 0.2 eV. Each energy had a search for lower electronic states. rev-vdW-DF2's also tested for a magnet, and the other methods have spin only where it found one. Wavenumbers are with the slab held still, so by the reduced mass the stretch of a bond to one of its atoms is too low, by up to about half where that atom is much the lighter. Reactants and products are each at their lowest found, and apart, from runs that aren't among those timed here. Atoms count as bonded within 1.22 times the sum of their covalent radii plus 0.1 Å, and hollows of different stacking aren't told apart.", "search": "The learned potential PET-MAD began 18 scans and 40 guesses with the bonds half made, and refined the lowest, which it also tried at 24 other places. Another learned potential climbed from 32 copies of the lowest tops. DFT tried 4 of the lowest paths, and a lower one may exist. Moves between sites and conformers are taken to be faster than the step. One calculator jumped between all these structures, which is the likely cause of any warning on its trajectory's energy.", "known_errors": ["Against 15 barriers of small molecules on Ru, Rh, Ir and NiAl, derived from measurements (three are those of functionals that match molecular beams, one of them RPBE), the mean absolute error was 0.41 eV (46% of the mean size) in rev-vdW-DF2, 0.50 (55%) in r²SCAN+rVV10, 0.35 (39%) in optB88-vdW and 0.16 (18%) in RPBE. On average rev-vdW-DF2 put the 7 from the gas 0.56 eV (77%) too low, the 5 splittings on the surface 0.29 eV (31%) too low and the 3 recombinations 0.28 eV (22%) too high. In rev-vdW-DF2, 29 differences between them of over 0.2 eV (0.87 on average) were 58% off, and 86% had the right sign. So rev-vdW-DF2 missed our pass mark (0.2 eV and 25%, with differences under 50% off and 85% right in sign). RPBE met it. Trends between faces are barely tested. No measured case had a halogen, a precursor or a large ligand, or was on Mo or a silicide.", "A random 162 steps were searched again on PET-MAD alone, about three times as hard and from another seed. In rev-vdW-DF2 its top was over 0.1 eV lower (about 14% of a typical barrier) in 24, and that much higher in 11. Only 10 of the lower ones were converged saddles that lead to the products, and those were at most 0.5 eV lower.", "As a test of the program alone, VASP made r²SCAN+rVV10 single points on the same structures for 1099 steps of smaller fragments without spin. Its barriers differed from our DFT code's by a mean 0.004 eV (0.6% of their mean size), and by at most 0.03."], "outcome": "The top is a saddle that was converged on DFT's forces, with a negative curvature along its mode. DFT relaxations from its two sides gave the structures before and after it. Those could stop at 0.05 eV/Å, so either may be a shelf and no true minimum.", "top_above_the_reactants_eV": {"rev-vdW-DF2": 0.8, "r²SCAN+rVV10": 0.95, "optB88-vdW": 0.75, "RPBE": 0.43, "range": "0.52 eV, 71% of their mean size (0.20 eV without RPBE)"}, "reaction_energy_eV": {"rev-vdW-DF2": -0.51, "r²SCAN+rVV10": -0.5, "optB88-vdW": -0.59, "RPBE": -0.93, "range": "0.43 eV, 68% of their mean size (0.09 eV without RPBE)", "signs": "agree"}, "rates": {"about": "By transition-state theory, at kT/h over the highest in free energy of the top and the two sides, with no tunnelling, diffusion or count of equivalent paths. Where two fragments meet, a constant is per site, and is to be multiplied by both coverages. The adsorbate's atoms vibrate harmonically on a rigid slab, with imaginary modes and those under 50 cm⁻¹ raised to that, which understates the entropy of what is loosely bound.", "°C": [200, 300, 400], "forward": {"rev-vdW-DF2_zero_point_change_to_the_top_eV": -0.06, "rev-vdW-DF2_prefactor_over_the_top_at_300_°C_per_s": "5.7e+13", "log10_rate_constant_per_s": {"rev-vdW-DF2": [5.8, 7.3, 8.3], "r²SCAN+rVV10": [4.2, 6.0, 7.2], "optB88-vdW": [6.3, 7.7, 8.6], "RPBE": [9.7, 10.5, 11.1], "range": [5.5, 4.5, 3.9], "range_without_RPBE": [2.1, 1.7, 1.4]}}, "backward": {"rev-vdW-DF2_zero_point_change_to_the_top_eV": -0.01, "rev-vdW-DF2_prefactor_over_the_top_at_300_°C_per_s": "1.4e+12", "log10_rate_constant_per_s": {"rev-vdW-DF2": [-1.7, 0.8, 2.4], "r²SCAN+rVV10": [-3.1, -0.5, 1.4], "optB88-vdW": [-2.1, 0.4, 2.1], "RPBE": [-2.2, 0.3, 2.0], "range": [1.4, 1.3, 1.0], "range_without_RPBE": [1.4, 1.3, 1.0]}}}, "in_rev-vdW-DF2": {"apart": {"CH3C(O)2CHCO*": "O to 2 Ir (×2); O to 1 Ir; C to 1 Ir; C to 2 Ir", "CH3C(CH)(O)O*": "C to 2 Ir; O to 2 Ir; O to 1 Ir", "CO*": "C to 1 Ir"}, "along_the_path": {"before": {"eV_against_the_top_on_the_structures_mesh": -0.09, "parting_C8–C10_Å": 1.51, "bonded": "O to 1 Ir (×2); C to 1 Ir (×2)"}, "top": {"eV_against_the_top_on_the_structures_mesh": 0.0, "parting_C8–C10_Å": 1.7, "bonded": "O to 1 Ir (×2); C to 2 Ir; C to 1 Ir"}, "after": {"eV_against_the_top_on_the_structures_mesh": -1.18, "parting_C8–C10_Å": 2.97, "bonded": "O to 1 Ir (×2); C to 2 Ir (×2)"}}, "at_the_top": {"bonds_to_the_slab_Å": {"O6–Ir(s)": [1.95], "O7–Ir(s)": [1.94], "C8–Ir(s)": [2.17, 2.28], "C10–Ir(s)": [1.9]}, "own_bonds_Å": {"C1–C5": 1.53, "C5–O6": 1.41, "C5–O7": 1.41, "C5–C8": 1.58, "C8–C10": 1.7, "C10–O11": 1.18}, "bader_charge_e": -1.0, "bader_charges_e": {"C1": 0.03, "C5": 0.98, "O6": -0.9, "O7": -0.9, "C8": -0.26, "C10": 0.93, "O11": -1.07}, "work_function_eV": {"clean": 5.81, "with_it": 5.61}, "d_band_centre_of_the_bonded_atoms_when_clean_eV": -2.02, "largest_move_of_a_slab_atom_Å": 0.21, "wavenumbers_cm-1": "311i 73 139 149 196 210 233 250 304 378 426 448 504 539 584 638 647 762 790 864 934 1028 1061 1074 1145 1348 1426 1432 1828 2940 2966 3043 3059", "structure_Å": "C1 0.00 0.00 3.93; H2 -0.52 0.90 4.27; H3 -0.51 -0.89 4.33; H4 1.03 0.03 4.30; C5 0.03 -0.04 2.41; O6 0.72 -1.20 2.00; O7 0.75 1.09 1.98; C8 -1.42 -0.03 1.79; H9 -2.17 0.46 2.44; C10 -2.02 -1.60 2.06; O11 -2.28 -2.12 3.09; Ir(s) 1.00 -1.54 0.10; Ir(s) 0.99 1.30 0.06; Ir(s) -1.77 1.24 0.06; Ir(s) -1.85 -1.57 0.17"}}, "run_times": ["a search for a fragment's poses with the learned potential PET-MAD (91 atoms): 1,238 s on 16 vCPUs (Intel Xeon).", "a search for a step's saddles with the learned potential PET-MAD (91 atoms): 906 s on 16 vCPUs (AMD EPYC).", "rev-vdW-DF2 search for a saddle and its ends in our DFT code, with the learned potential PET-MAD choosing the steps, 2 runs (91 atoms): 603 to 1,657 s each on 16 vCPUs (AMD EPYC, Intel Xeon).", "rev-vdW-DF2 relaxation of a slab in our DFT code (80 atoms): 58 s on 16 vCPUs (Intel Xeon).", "rev-vdW-DF2 single point on a slab in our DFT code, with a search for lower electronic states, 3 runs (80 to 91 atoms): 29 to 802 s each on 16 vCPUs (AMD EPYC, Intel Xeon).", "r²SCAN+rVV10 single point on a slab in our DFT code, with a search for lower electronic states, 2 runs (80 to 91 atoms): 193 to 652 s each on 16 vCPUs (AMD EPYC).", "optB88-vdW single point on a slab in our DFT code, with a search for lower electronic states, 2 runs (80 to 91 atoms): 49 to 183 s each on 16 vCPUs (AMD EPYC, Intel Xeon).", "RPBE single point on a slab in our DFT code, with a search for lower electronic states, 2 runs (80 to 91 atoms): 56 to 92 s each on 16 vCPUs (AMD EPYC).", "searches for saddles and their ends with a learned potential, and not DFT (91 atoms): 13 s on one shared H100.", "rev-vdW-DF2 force constants of an adsorbate by finite differences in our DFT code, 2 runs (91 atoms): 843 to 1,092 s each on 16 vCPUs (AMD EPYC, Intel Xeon)."]}